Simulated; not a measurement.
{"formula": "RbCO2N4", "space_group": "C2/c", "property": "lattice thermal conductivity", "of": {"temperature_K": 600}, "method": {"name": "the phonons' Boltzmann equation with three-phonon, four-phonon and isotope scattering, and wave-like tunnelling between branches, on forces from r²SCAN", "program": "The DFT code, phono3py 4.13 and FourPhonon 1.3, with our own scripts for the force constants", "known_error": "In our tests near 300 K, some in PBEsol, crystals that were too anharmonic for this method or had imaginary modes came out at 0.3 to 4 times the measured value."}, "notes": ["An element's sites are numbered in the order in which the structure lists them.", "Wavevectors q are in the reciprocal axes of the conventional cell.", "The remaining notes are on the crystal's structure and ground state.", "The gap in r²SCAN is typically 20 to 30% too narrow, by our tests."], "caution": "Some of these results are doubtful; see the notes after them.", "structure": {"cell": {"a": 9.128, "b": 11.574, "c": 9.222, "beta": 110.91}, "sites": [["Rb", "4e", 0, 0.043, 0.25], ["Rb", "4e", 0, 0.4545, 0.25], ["C", "8f", 0.0996, 0.233, 0.9559], ["O", "8f", 0.1415, 0.3823, 0.584], ["O", "8f", 0.1974, 0.2565, 0.3076], ["N", "8f", 0.0542, 0.1995, 0.5959], ["N", "8f", 0.1513, 0.3395, 0.9378], ["N", "8f", 0.1652, 0.2786, 0.624], ["N", "8f", 0.1976, 0.1437, 0.0178]], "relaxed_in": "r²SCAN", "starting_structure": "a measured one from the Crystallography Open Database"}, "values": {"conductivity_W_per_m_K": null}, "ground_state": {"method": "r²SCAN", "program": "dft", "energy_above_hull_meV_per_atom": 682, "magnetic_order": "none"}, "notes_on_the_results": {"notes": ["The conductivity isn't settled, since at 600 K the calculated widths of its phonons are on average 47.2% of their frequencies, counting none as over 100%, and we trust this perturbation theory only up to 8%. Without four-phonon scattering, whose calculated rates are unsure once they are so high, the mean width would be 13.0%. The fitted force constants give no imaginary phonon.", "The solution itself came to 1.04 W/(m K), as a mean over directions. That and the figures below may be far off, and count as no values. In our tests, crystals that were too anharmonic mostly came out at 0.4 to 0.9 times their measured conductivities, but CuI at 4 times. The force constants were fitted to the forces in 70 randomly displaced supercells, with Born charges found by perturbation theory with r²SCAN.", "By direction, the solution came to 1.58 W/(m K) along a, 1.15 along b and 0.18 along c, and its principal values are 0.18, 1.15 and 1.78. The lowest lies along c.", "The heat capacity is 2.32 MJ/(m³ K). In displacements as large as classical thermal motion's, the cubic forces are 18% of the harmonic ones. The strongest bonds set that figure, which says little of a loosely held atom. Over all the modes, most of which carry little heat, the phonons' widths are on average 47.2% of their frequencies, and would be 13.0% without four-phonon scattering. Four-phonon collisions make 66% of the scattering of those that carry the heat.", "Half of the heat is carried by phonons below 39 cm⁻¹, and nine tenths below 1099, in a spectrum that reaches 1467 and whose widest gap runs from 1107 to 1278. Half is carried by free paths of over 0.44 nm, in modes that hold 0.56% of the heat capacity. Half is carried by phonons that are faster than 1.5 km/s, and half by those that live longer than 0.31 ps. These medians follow whichever modes still carry the heat, so more scattering can raise them. Those figures are of the mean over directions. In the worst one, half of the heat is carried by modes that hold 0.33% of the heat capacity, and the carriers' velocities have a median component that way of 1.1 km/s, and their lifetimes a median of 0.32 ps. In the best, those are 1.3%, 1.1 km/s and 0.15 ps.", "By frequency, in steps of 200 cm⁻¹ from zero, the shares of the heat are 85, 1, 2, 1, 0, 1 and 7%, with 3% above 1400. By branch, counted from the lowest at each wavevector, the first 6 carry 13, 21, 11, 13, 4 and 2%, and the other 90 together 36%.", "These are the 8 modes with the largest shares of the heat on this mesh of 150 wavevectors, each with its number of equivalent wavevectors, its frequency, speed and lifetime, and their joint share: branch 4 at q = (0, 1/3, 0), ×2, 39 cm⁻¹, 3.6 km/s, 0.94 ps, 10.2%; branch 3 at q = (0, 0, 1/5), ×2, 24 cm⁻¹, 2.9 km/s, 0.95 ps, 4.8%; branch 2 at q = (0, 1/3, 0), ×2, 19 cm⁻¹, 1.9 km/s, 1.5 ps, 4.3%; branch 2 at q = (1/5, 0, −1/5), ×2, 17 cm⁻¹, 2.3 km/s, 1.1 ps, 3.7%; branch 2 at q = (0, 0, 1/5), ×2, 14 cm⁻¹, 2.0 km/s, 1.3 ps, 3.0%; branch 3 at q = (1/5, 0, −1/5), ×2, 25 cm⁻¹, 3.3 km/s, 0.45 ps, 3.0%; branch 1 at q = (0, 1/3, 0), ×2, 13 cm⁻¹, 1.3 km/s, 2.0 ps, 2.9%; branch 1 at q = (0, 1/3, 1/5), ×4, 19 cm⁻¹, 1.5 km/s, 0.64 ps, 1.7%. The modes nearest Γ also stand for the longer waves that the mesh misses, so their shares, and those of the lowest frequencies, depend on the mesh. The four-phonon rates are sampled at random, so the lifetime and share of a mode that is scattered mostly that way can be far off.", "It would be 12% higher without four-phonon scattering, the same with one isotope of each element, and the same by relaxation times, which treat every collision as resisting the flow. Tunnelling between modes gives 97% of it, or 1.0 W/(m K), which is left out of the shares of the heat above. In grains of 100 nm, whose walls scatter every phonon, it is 1.04 W/(m K), or 100% as much. That includes 1.0 W/(m K) of tunnelling, which was calculated again with the walls' scattering added to the modes' widths. Of the heat in those grains, tunnelling aside, half is carried below 39 cm⁻¹ and nine tenths below 1103, and the lowest three branches carry 45%. With tunnelling, the conductivity within such a grain is 1.58 W/(m K) along a, 1.15 along b and 0.18 along c. Tunnelling isn't calculated again for the mean values without four-phonon scattering and with one isotope of each element, but is held at 1.0 W/(m K).", "By the fitted force constants, the lowest optical mode at Γ is 38 cm⁻¹, moving the atoms mostly along c, with 87% of its kinetic energy on Rb (74% on Rb1 and 14% on Rb2); and the lowest mode of the waves that double the cell, at q = (1/2, 1/2, 0), is 23 cm⁻¹, moving the atoms mostly along c, with 46% of its kinetic energy on N (15% on N4 and 14% on N2), 28% on O (17% on O2 and 11% on O1) and 19% on Rb (16% on Rb2). Under 40 cm⁻¹ the fit can be off by tens of cm⁻¹, and can hide a weak instability. A mode can be low because its atoms are heavy, so these shares needn't show which atom is held most loosely.", "At 600 K its phonons are strongly damped. Heat then also shifts their frequencies, which is left out, and can change the value by a third or more. The widths and the four-phonon share may be too high, and the conductivity too low, since the crystal has stiff bonds, with phonons up to 1467 cm⁻¹, and where such bonds swing, as in a molecular ion, this method can overstate four-phonon scattering.", "A separate calculation of its harmonic spectrum, by frozen waves, found no imaginary mode at its own wavevectors."]}, "run_times": {"this_property": ["Drawing of randomly displaced supercells: 3 s on 4 vCPUs (AMD EPYC).", "r²SCAN single point, 74 runs: from 9 s (96 atoms, 2×2×2 k-mesh) to 54 s (160 atoms, 12 k-points) on 16 vCPUs, summing to 26 min.", "r²SCAN DFPT permittivity and Born charges with their ground state (32 atoms, 36 k-points, further k-points of its own for the field's response): 4 s on one H100 GPU.", "phono3py and FourPhonon, phonon Boltzmann transport with three-phonon scattering and randomly sampled four-phonon processes, after a fit of force constants to given forces (32 atoms, 150 three-phonon q-points): 9.3 min on 16 vCPUs (Intel Xeon).", "Together these used 9.3 vCPU-hours and 4 s of an H100."]}}